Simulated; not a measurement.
{"material": "PtIn₂ on AlN(10-10)", "family": "contacts to nitride semiconductors", "design": {"semiconductor": "AlN", "face": "(10-10)", "contact": "PtIn2"}, "name": "PtIn₂ on AlN(10-10)", "semiconductor": "AlN", "semiconductor_face": "(10-10)", "contact": "PtIn2", "contact_structure": "relaxed from COD 9009697", "contact_space_group": "Fm-3m", "spin": "none, so any magnetic order is left out", "terminating_element": null, "segregated_element": null, "method": "Periodic cells of alternating semiconductor and contact, each with two interfaces and its own orientation of the contact, which takes the strain. The learned potential PET-MAD chose each cell's endings and arrangement. Our DFT code then relaxed all but the semiconductor's middle in r²SCAN (with that build's own PAW datasets, at 570 eV). That build's own runs of the bulk crystals set its energies and levels against tables of the crystals' lattices, energies of formation and HSE06 band edges. Those tables and the comparison with measurements were made beforehand, with older builds of our DFT code. The potential searched the cell twice, on slabs with 6 and with 12 Å of the contact, and the first structure was kept unless the second was over 0.02 J/m² lower by that potential. A barrier joins r²SCAN's Fermi level to the bulk's HSE06 band edges through the electrostatic potential in that middle, with spin–orbit coupling in the valence edge. It and the interface energy are means of the cell's two interfaces. The interface energy is against the bulk semiconductor and the strained contact, whose strain energy is the learned potential's, at the chemical potentials given, which are in the middle of any range that is left free, and against the pure element for any added atoms. That with no reservoir has each cell at the potentials that favour it least, of those that the two crystals allow. A relaxation has settled once its forces are under 0.12 eV/Å and the next step promises under 0.03 eV, or once they are under 0.35 eV/Å and two steps have gained under 0.03 eV.", "check_against_measurements": {"summary": "This method failed its comparison with measurements on such contacts. Against published electron barriers of 13 contacts on GaN and AlN, it was 1.16 eV off (root mean square), though studies of n-type and p-type layers differ by more than that among themselves. Within one study, the difference between two contacts was 1.00 eV off, which is worse than the 0.42 eV of predicting none. AlGaN₂, BN, most compounds and interface energies are unchecked. That comparison came before the search was made to favour stoichiometric faces, and a rerun of most of its cases was still worse than predicting none. The calculated gaps of GaN and AlN are 3.15 and 5.61 eV, against a measured 3.43 (Liu et al., MRS Proceedings) and 6.02 (Physical Review B 82, 075208, 2010). So these values are this method's, and aren't known to be a real contact's.", "properties": {}}, "notes": ["with one cell, the barrier is that of the arrangement found, and another search could give a different one", "every interface is clean and at 0 K; the search lets the outer 3 to 4 Å of each crystal mix, which for a reactive metal can take up most or all of the contact, as that may be only 11 Å thick", "the search is short and can miss the lowest arrangement, and the barriers have no image lowering or band bending", "the k-mesh is shifted to leave out the zone's centre, so states at a band's very edge aren't sampled; a negative barrier means that the Fermi level lies in the band, and its size is rough", "VASP supplied the band edges' small steps from the k-mesh to the true extrema, and the spin–orbit shift", "in choosing the cells, any more or less N than a stoichiometric face has was priced at whichever end of the semiconductor's range of chemical potentials favours it least"], "electron_barrier_eV": 2.74, "hole_barrier_eV": 2.87, "hse06_band_gap_eV": 5.61, "interface_energy_J_per_m2": 2.2, "interface_energy_with_no_reservoir_J_per_m2": 2.26, "values_are": "means over the cells", "cells_without_a_result": 0, "barrier_standard_error_eV": 0.27, "barrier_standard_error_is": "from the 0.27 eV by which such a contact's cells usually scatter", "chemical_potentials_against_the_elements_eV": {"Al": -1.63, "N": -1.63, "Pt": -0.91, "In": -0.46}, "cells": [{"contact_face": "(100)", "contact_strains_percent": [3.5, -3.0], "area_angstrom2": 61.8, "formula": "Al72In29N72Pt14", "electron_barrier_eV": 2.74, "hole_barrier_eV": 2.87, "interface_energy_J_per_m2": 2.2, "rough_electron_barriers_at_the_semiconductors_upper_and_lower_faces_from_the_field_in_its_middle_eV": [2.63, 2.85], "k_mesh": [4, 4, 1], "largest_force_eV_per_angstrom": 0.08, "relaxation_settled": true, "thickest_mixed_layer_angstrom": 0.0, "contact_atoms": 43, "contact_atoms_over_3.6_angstrom_from_the_semiconductors": 30, "structure_from_the_learned_potential": {"lattice_angstrom": [[-6.212, 0.0, 0.0], [-3.106, -9.947, 0.0], [2.134, 0.353, 39.756]], "species": ["In", "In", "In", "In", "In", "In", "Pt", "Pt", "Pt", "In", "In", "Pt", "In", "In", "In", "In", "Al", "N", "N", "N", "N", "Al", "Al", "Al", "N", "Al", "Al", "N", "N", "Al", "Al", "N", "Al", "N", "N", "N", "Al", "Al", "N", "Al", "N", "N", "N", "N", "Al", "Al", "Al", "Al", "Al", "N", "Al", "N", "Al", "N", "Al", "N", "Al", "N", "Al", "N", "Al", "N", "Al", "N", "Al", "N", "Al", "N", "Al", "N", "Al", "N", "Al", "N", "Al", "N", "Al", "N", "Al", "N", "Al", "N", "Al", "N", "Al", "N", "Al", "N", "Al", "N", "Al", "N", "Al", "N", "Al", "N", "Al", "N", "Al", "N", "Al", "N", "Al", "N", "Al", "N", "Al", "N", "Al", "N", "Al", "N", "Al", "N", "Al", "N", "Al", "N", "Al", "N", "Al", "N", "Al", "N", "Al", "N", "Al", "N", "Al", "Al", "Al", "Al", "N", "N", "N", "N", "Al", "Al", "N", "N", "Al", "N", "N", "Al", "N", "N", "Al", "Al", "Al", "Al", "N", "N", "Al", "Al", "Al", "N", "N", "N", "N", "Al", "In", "In", "In", "In", "Pt", "In", "Pt", "Pt", "Pt", "In", "In", "In", "In", "In", "In", "Pt", "Pt", "Pt", "In", "In", "In", "In", "In", "In", "Pt", "Pt", "Pt"], "cartesian_positions_angstrom": [[-3.322, -9.61, -16.829], [-6.439, -9.616, -16.812], [-6.504, -6.172, -16.724], [-3.329, -6.186, -16.723], [-3.328, -3.034, -16.723], [-6.504, -3.054, -16.678], [-4.902, -7.872, -15.31], [-4.89, -1.394, -15.249], [-1.857, -4.624, -14.887], [-3.692, -9.831, -13.845], [-6.793, -9.343, -13.793], [-4.349, -4.627, -13.496], [-6.342, -6.452, -13.498], [-3.023, -6.984, -13.457], [-3.017, -2.328, -13.399], [-6.306, -2.805, -13.334], [-3.176, -4.975, -11.208], [-3.108, -6.846, -11.218], [-6.215, -6.814, -11.202], [-6.206, -1.939, -11.184], [-3.103, -1.894, -11.179], [-6.224, -0.077, -11.126], [-3.116, -0.041, -11.123], [-6.129, -4.969, -11.095], [-1.562, -4.38, -10.395], [-4.662, -7.452, -10.366], [-7.767, -7.438, -10.36], [-4.666, -9.349, -10.319], [-7.784, -9.346, -10.319], [-1.555, -2.491, -10.321], [-4.648, -2.476, -10.3], [-4.633, -4.35, -10.224], [-7.771, -4.973, -8.526], [-7.768, -6.867, -8.548], [-4.658, -6.876, -8.543], [-1.554, -1.894, -8.528], [-1.557, 0.006, -8.492], [-4.664, 0.013, -8.489], [-4.657, -1.876, -8.513], [-4.649, -4.983, -8.459], [-6.222, -4.378, -7.627], [-6.215, -9.345, -7.623], [-3.112, -9.348, -7.621], [-3.093, -4.375, -7.615], [-6.214, -7.447, -7.632], [-3.106, -7.451, -7.63], [-6.212, -2.476, -7.62], [-3.105, -2.474, -7.615], [-3.101, -4.963, -5.815], [-3.106, -6.861, -5.839], [-6.216, -4.962, -5.819], [-6.212, -6.86, -5.84], [-3.106, -9.935, -5.817], [-6.212, -1.886, -5.833], [-6.212, -9.933, -5.817], [-3.105, -1.884, -5.831], [-4.659, -7.446, -4.931], [-4.659, -9.345, -4.931], [-7.765, -7.446, -4.931], [-7.765, -9.345, -4.931], [-1.553, -2.472, -4.931], [-1.553, -4.371, -4.931], [-4.659, -2.472, -4.931], [-4.659, -4.371, -4.931], [-1.553, -4.959, -3.138], [-7.765, -6.858, -3.138], [-4.659, -4.959, -3.138], [-4.659, -6.858, -3.138], [-7.765, -9.932, -3.138], [-4.659, -1.885, -3.138], [-4.659, -9.932, -3.138], [-1.553, -1.885, -3.138], [-3.106, -7.446, -2.242], [-3.106, -9.345, -2.242], [-6.212, -7.446, -2.242], [-6.212, -9.345, -2.242], [-6.212, -2.472, -2.242], [-6.212, -4.371, -2.242], [-3.106, -2.472, -2.242], [-3.106, -4.371, -2.242], [-6.212, -4.959, -0.448], [-6.212, -6.858, -0.448], [-3.106, -4.959, -0.448], [-3.106, -6.858, -0.448], [-6.212, -9.932, -0.448], [-3.106, -1.885, -0.448], [-3.106, -9.932, -0.448], [-6.212, -1.885, -0.448], [-7.765, -7.446, 0.448], [-7.765, -9.345, 0.448], [-4.659, -7.446, 0.448], [-4.659, -9.345, 0.448], [-4.659, -2.472, 0.448], [-4.659, -4.371, 0.448], [-1.553, -2.472, 0.448], [-1.553, -4.371, 0.448], [-4.659, -4.959, 2.242], [-4.659, -6.858, 2.242], [-1.553, -4.959, 2.242], [-7.765, -6.858, 2.242], [-4.659, -9.932, 2.242], [-1.553, -1.885, 2.242], [-7.765, -9.932, 2.242], [-4.659, -1.885, 2.242], [-6.212, -7.446, 3.138], [-6.212, -9.345, 3.138], [-3.106, -7.446, 3.138], [-3.106, -9.345, 3.138], [-3.106, -2.472, 3.138], [-3.106, -4.371, 3.138], [-6.212, -2.472, 3.138], [-6.212, -4.371, 3.138], [-3.106, -4.959, 4.931], [-3.106, -6.858, 4.931], [-6.212, -4.959, 4.931], [-6.212, -6.858, 4.931], [-3.106, -9.932, 4.931], [-6.212, -1.885, 4.931], [-6.212, -9.932, 4.931], [-3.106, -1.885, 4.931], [-4.664, -7.447, 5.817], [-4.658, -9.345, 5.834], [-7.76, -7.446, 5.82], [-7.765, -9.345, 5.834], [-1.55, -2.474, 5.814], [-1.552, -4.372, 5.836], [-4.661, -2.473, 5.815], [-4.66, -4.37, 5.836], [-7.764, -4.965, 7.621], [-4.66, -4.963, 7.62], [-4.654, 0.017, 7.619], [-1.55, 0.016, 7.619], [-4.672, -6.86, 7.623], [-1.546, -1.884, 7.623], [-4.664, -1.884, 7.626], [-7.755, -6.862, 7.63], [-3.104, -2.48, 8.468], [-3.112, -7.464, 8.468], [-3.106, -4.365, 8.518], [-6.207, -9.342, 8.524], [-6.213, -2.484, 8.5], [-3.102, -9.363, 8.527], [-6.213, -4.38, 8.538], [-6.208, -7.448, 8.539], [-3.128, -6.838, 10.235], [-3.107, -1.868, 10.28], [-3.112, -4.965, 10.31], [-3.097, 0.034, 10.318], [-6.21, -4.971, 10.336], [-6.198, 0.009, 10.332], [-6.216, -1.889, 10.37], [-6.21, -6.866, 10.423], [-1.591, -2.532, 11.106], [-4.632, -2.53, 11.108], [-7.862, -7.464, 11.154], [-7.749, -9.325, 11.168], [-4.647, -9.356, 11.174], [-4.656, -4.369, 11.181], [-1.56, -4.366, 11.195], [-4.584, -7.485, 11.238], [-7.602, -5.25, 13.292], [-4.534, -9.774, 13.368], [-4.792, -4.955, 13.388], [-7.6, -9.151, 13.412], [-3.3, -7.184, 13.453], [-3.541, -2.083, 13.769], [-5.764, -7.643, 14.845], [-5.778, -0.864, 15.086], [-2.895, -4.252, 15.23], [-1.212, -2.565, 16.485], [-7.416, -5.982, 16.523], [-4.268, -9.216, 16.602], [-4.361, -6.038, 16.605], [-7.317, -9.139, 16.619], [-4.376, -2.537, 16.731], [-5.891, -4.301, 18.177], [-2.729, -0.906, 18.23], [-2.752, -7.597, 18.239], [-4.306, -9.223, 19.836], [-7.425, -5.918, 19.79], [-4.31, -2.618, 19.812], [-1.206, -2.619, 19.756], [-7.417, -9.242, 19.824], [-4.313, -5.913, 19.802], [-2.757, -4.254, 21.377], [-5.874, -1.014, 21.393], [-5.874, -7.528, 21.41]]}, "structure_relaxed_in_r2scan": {"lattice_angstrom": [[-6.212, 0.0, 0.0], [-3.106, -9.947, 0.0], [1.987, 0.284, 39.702]], "species": ["In", "In", "In", "In", "In", "In", "Pt", "Pt", "Pt", "In", "In", "Pt", "In", "In", "In", "In", "Al", "N", "N", "N", "N", "Al", "Al", "Al", "N", "Al", "Al", "N", "N", "Al", "Al", "N", "Al", "N", "N", "N", "Al", "Al", "N", "Al", "N", "N", "N", "N", "Al", "Al", "Al", "Al", "Al", "N", "Al", "N", "Al", "N", "Al", "N", "Al", "N", "Al", "N", "Al", "N", "Al", "N", "Al", "N", "Al", "N", "Al", "N", "Al", "N", "Al", "N", "Al", "N", "Al", "N", "Al", "N", "Al", "N", "Al", "N", "Al", "N", "Al", "N", "Al", "N", "Al", "N", "Al", "N", "Al", "N", "Al", "N", "Al", "N", "Al", "N", "Al", "N", "Al", "N", "Al", "N", "Al", "N", "Al", "N", "Al", "N", "Al", "N", "Al", "N", "Al", "N", "Al", "N", "Al", "N", "Al", "N", "Al", "N", "Al", "Al", "Al", "Al", "N", "N", "N", "N", "Al", "Al", "N", "N", "Al", "N", "N", "Al", "N", "N", "Al", "Al", "Al", "Al", "N", "N", "Al", "Al", "Al", "N", "N", "N", "N", "Al", "In", "In", "In", "In", "Pt", "In", "Pt", "Pt", "Pt", "In", "In", "In", "In", "In", "In", "Pt", "Pt", "Pt", "In", "In", "In", "In", "In", "In", "Pt", "Pt", "Pt"], "cartesian_positions_angstrom": [[-3.26, -9.552, -16.798], [-6.376, -9.599, -16.789], [-6.439, -6.145, -16.7], [-3.265, -6.163, -16.706], [-3.277, -2.984, -16.708], [-6.451, -3.042, -16.678], [-4.831, -7.844, -15.291], [-4.86, -1.358, -15.25], [-1.852, -4.582, -14.847], [-3.634, -9.804, -13.845], [-6.732, -9.335, -13.813], [-4.389, -4.621, -13.452], [-6.34, -6.484, -13.495], [-2.984, -6.944, -13.462], [-2.995, -2.323, -13.408], [-6.303, -2.757, -13.35], [-3.178, -4.968, -11.208], [-3.106, -6.83, -11.196], [-6.217, -6.793, -11.193], [-6.206, -1.92, -11.171], [-3.104, -1.878, -11.172], [-6.233, -0.056, -11.158], [-3.124, -0.026, -11.16], [-6.122, -4.951, -11.11], [-1.558, -4.367, -10.391], [-4.663, -7.441, -10.372], [-7.768, -7.43, -10.364], [-4.677, -9.339, -10.32], [-7.788, -9.338, -10.322], [-1.557, -2.478, -10.328], [-4.648, -2.467, -10.309], [-4.632, -4.34, -10.212], [-7.77, -4.968, -8.544], [-7.767, -6.862, -8.541], [-4.66, -6.87, -8.536], [-1.555, -1.889, -8.522], [-1.561, 0.011, -8.511], [-4.666, 0.017, -8.509], [-4.658, -1.872, -8.508], [-4.65, -4.979, -8.467], [-6.223, -4.376, -7.626], [-6.218, -9.343, -7.624], [-3.114, -9.346, -7.624], [-3.092, -4.373, -7.615], [-6.215, -7.444, -7.636], [-3.107, -7.447, -7.636], [-6.212, -2.473, -7.625], [-3.106, -2.472, -7.621], [-3.1, -4.963, -5.824], [-3.106, -6.86, -5.835], [-6.217, -4.961, -5.828], [-6.212, -6.859, -5.835], [-3.107, -9.934, -5.828], [-6.212, -1.886, -5.83], [-6.213, -9.932, -5.828], [-3.105, -1.884, -5.827], [-4.659, -7.446, -4.931], [-4.659, -9.345, -4.931], [-7.765, -7.446, -4.931], [-7.765, -9.345, -4.931], [-1.553, -2.472, -4.931], [-1.553, -4.371, -4.931], [-4.659, -2.472, -4.931], [-4.659, -4.371, -4.931], [-1.553, -4.959, -3.138], [-7.765, -6.858, -3.138], [-4.659, -4.959, -3.138], [-4.659, -6.858, -3.138], [-7.765, -9.932, -3.138], [-4.659, -1.885, -3.138], [-4.659, -9.932, -3.138], [-1.553, -1.885, -3.138], [-3.106, -7.446, -2.242], [-3.106, -9.345, -2.242], [-6.212, -7.446, -2.242], [-6.212, -9.345, -2.242], [-6.212, -2.472, -2.242], [-6.212, -4.371, -2.242], [-3.106, -2.472, -2.242], [-3.106, -4.371, -2.242], [-6.212, -4.959, -0.448], [-6.212, -6.858, -0.448], [-3.106, -4.959, -0.448], [-3.106, -6.858, -0.448], [-6.212, -9.932, -0.448], [-3.106, -1.885, -0.448], [-3.106, -9.932, -0.448], [-6.212, -1.885, -0.448], [-7.765, -7.446, 0.448], [-7.765, -9.345, 0.448], [-4.659, -7.446, 0.448], [-4.659, -9.345, 0.448], [-4.659, -2.472, 0.448], [-4.659, -4.371, 0.448], [-1.553, -2.472, 0.448], [-1.553, -4.371, 0.448], [-4.659, -4.959, 2.242], [-4.659, -6.858, 2.242], [-1.553, -4.959, 2.242], [-7.765, -6.858, 2.242], [-4.659, -9.932, 2.242], [-1.553, -1.885, 2.242], [-7.765, -9.932, 2.242], [-4.659, -1.885, 2.242], [-6.212, -7.446, 3.138], [-6.212, -9.345, 3.138], [-3.106, -7.446, 3.138], [-3.106, -9.345, 3.138], [-3.106, -2.472, 3.138], [-3.106, -4.371, 3.138], [-6.212, -2.472, 3.138], [-6.212, -4.371, 3.138], [-3.106, -4.959, 4.931], [-3.106, -6.858, 4.931], [-6.212, -4.959, 4.931], [-6.212, -6.858, 4.931], [-3.106, -9.932, 4.931], [-6.212, -1.885, 4.931], [-6.212, -9.932, 4.931], [-3.106, -1.885, 4.931], [-4.665, -7.447, 5.828], [-4.658, -9.345, 5.832], [-7.759, -7.446, 5.83], [-7.764, -9.344, 5.831], [-1.549, -2.473, 5.826], [-1.552, -4.371, 5.831], [-4.662, -2.472, 5.826], [-4.66, -4.369, 5.83], [-7.764, -4.959, 7.625], [-4.66, -4.958, 7.623], [-4.652, 0.024, 7.627], [-1.548, 0.022, 7.628], [-4.672, -6.856, 7.624], [-1.541, -1.88, 7.626], [-4.665, -1.879, 7.626], [-7.752, -6.858, 7.631], [-3.104, -2.474, 8.482], [-3.111, -7.458, 8.481], [-3.106, -4.359, 8.506], [-6.205, -9.332, 8.522], [-6.208, -2.475, 8.527], [-3.099, -9.355, 8.526], [-6.212, -4.372, 8.53], [-6.208, -7.44, 8.561], [-3.126, -6.824, 10.228], [-3.104, -1.854, 10.269], [-3.117, -4.951, 10.311], [-3.096, 0.047, 10.328], [-6.206, -4.95, 10.339], [-6.19, 0.026, 10.347], [-6.207, -1.876, 10.381], [-6.209, -6.846, 10.426], [-1.593, -2.501, 11.128], [-4.616, -2.506, 11.159], [-7.864, -7.446, 11.178], [-7.742, -9.304, 11.17], [-4.643, -9.339, 11.169], [-4.654, -4.347, 11.167], [-1.563, -4.336, 11.172], [-4.576, -7.471, 11.252], [-7.614, -5.18, 13.275], [-4.54, -9.729, 13.385], [-4.829, -4.941, 13.392], [-7.609, -9.132, 13.438], [-3.278, -7.151, 13.444], [-3.514, -2.066, 13.76], [-5.719, -7.693, 14.869], [-5.788, -0.896, 15.059], [-2.919, -4.275, 15.233], [-1.232, -2.575, 16.516], [-7.447, -6.051, 16.496], [-4.266, -9.292, 16.644], [-4.368, -6.074, 16.628], [-7.317, -9.185, 16.642], [-4.386, -2.558, 16.72], [-5.942, -4.335, 18.065], [-2.771, -0.95, 18.264], [-2.763, -7.639, 18.251], [-4.362, -9.238, 19.843], [-7.461, -5.907, 19.781], [-4.375, -2.669, 19.786], [-1.256, -2.704, 19.736], [-7.462, -9.278, 19.828], [-4.374, -5.947, 19.755], [-2.84, -4.302, 21.351], [-5.936, -1.047, 21.354], [-5.937, -7.546, 21.396]]}}], "notes_on_the_results": {"notes": ["the search could add or remove atoms at the chemical potentials given, as if from a reservoir, and the interface energy includes what that gained; had the two crystals been their only source, with pure elements left over, the same cells would give 2.26 J/m², or less if those elements reacted in turn"]}, "run_times": ["structure search with the learned potential PET-MAD (182 atoms): 886 s on 16 vCPUs (AMD EPYC).", "structure search with the learned potential PET-MAD (187 atoms): 1,005 s on 16 vCPUs (AMD EPYC).", "r²SCAN relaxation of a contact's cell in our DFT code (187 atoms): 509 s on 16 vCPUs (Intel Xeon).", "r²SCAN single point of a contact's cell in our DFT code (187 atoms): 313 s on 32 vCPUs (Intel Xeon).", "r²SCAN single point of the bulk semiconductor in our DFT code (4 atoms): 6 s on 16 vCPUs (AMD EPYC).", "r²SCAN single points of the bulk references in our DFT code, 5 runs (1 to 4 atoms): 6 to 16 s each on 8 vCPUs (AMD EPYC, Intel Xeon).", "r²SCAN single points of the bulk references in our DFT code (1 atoms): 4 s on 16 vCPUs (AMD EPYC)."]}